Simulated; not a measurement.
{"formula": "ScHf2Rh4Zn", "space_group": "R-3m", "property": "Bader charges", "method": {"name": "r²SCAN, with Bader's analysis of the density", "program": "our DFT code", "known_error": "In our tests on over 100 crystals, our DFT code's and VASP's mean charges of an element differed by 0.01 e in the median, and by about 0.3 e at most, in perchlorates, where our DFT code's match a calculation with all the electrons."}, "notes": ["Sites are numbered by element in the order of the structure's list, and are given only where an element's atoms differ by 0.05 e or more.", "A Bader charge is not an oxidation state: in a salt it's usually smaller, and in an alloy it also counts how the atoms share the space.", "Our own script averages the atoms' charges, and gives any maximum of the density on a bond between two like atoms of a non-metal or metalloid to those atoms.", "Electrons between the atoms, as in an electride, count as an atom's unless the density has a maximum there.", "The values leave out spin–orbit coupling."], "structure": {"cell": {"a": 4.486, "c": 22.047}, "sites": [["Sc", "3a", 0, 0, 0], ["Hf", "6c", 0, 0, 0.2449], ["Rh", "6c", 0, 0, 0.1235], ["Rh", "6c", 0, 0, 0.3745], ["Zn", "3b", 0, 0, 0.5]], "relaxed_in": "r²SCAN", "starting_structure": "a calculated one from the Alexandria database"}, "values": {"mean_charges_e": {"Sc": 1.59, "Hf": 1.69, "Rh": -1.3, "Zn": 0.22}, "charges_of_unlike_sites_e": {"Rh1": -1.23, "Rh2": -1.36}, "mean_basin_volumes_Å3": {"Sc": 9.5, "Hf": 12.8, "Rh": 20.1, "Zn": 12.6}}, "ground_state": {"method": "r²SCAN", "program": "our DFT code", "energy_above_hull_meV_per_atom": 20, "magnetic_order": "none"}, "run_times": {"this_property": ["Our DFT code, r²SCAN single point with Bader charges (8 atoms, 864 k-points): 32 s on 4 vCPUs (AMD EPYC)."]}}